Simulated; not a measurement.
{"formula": "Sr2TiO4", "space_group": "I4/mmm", "property": "an error bar on a formation energy", "method": {"name": "BEEF-vdW's ensemble, starting from the crystal as relaxed in r²SCAN", "program": "VASP 6.6.1", "settings": {"compare": "elements"}, "run_in": "BEEF-vdW", "as_run": ["Energies in BEEF-vdW, by VASP. Each spread is one standard deviation over its ensemble of functionals, with the structures and densities held.", "The crystal was relaxed again in BEEF-vdW, without spin, as its ground state had no moments, and its volume grew by 3.2%."], "by_quantity": ["formation energy: BEEF-vdW, with its ensemble's spread"], "in_general": "The crystal, its elements and competing phases are relaxed in BEEF-vdW, a trained functional with an ensemble of variants (Wellendorff et al., 2012). Of our 124 nonmagnetic compounds, 65% had a measured enthalpy within one spread. BEEF-vdW's formation enthalpies were 0.18 eV per atom too shallow for insulators, 0.12 for carbides, nitrides and borides, and about right for intermetallics. The spread misses errors that all variants share, as in NiO. VASP gives the energies, their parts, forces and stresses, and ASE makes the ensemble's members from the parts. Our own scripts step the structures to their minima, take differences between phases, and work out the members' spread and shares."}, "notes": ["Energies in BEEF-vdW, by VASP. Each spread is one standard deviation over its ensemble of functionals, with the structures and densities held.", "It wasn't set against any competing phase."], "values": {"formation_energy_in_BEEF-vdW_in_eV_per_atom": -3.11, "spread_of_the_formation_energy_over_BEEF-vdW's_ensemble_in_eV_per_atom": 0.322}, "structure": {"cell": {"a": 3.889, "c": 12.586}, "sites": [["Sr", "4e", 0, 0, 0.3547], ["Ti", "2a", 0, 0, 0], ["O", "4c", 0, 0.5, 0], ["O", "4e", 0, 0, 0.1578]], "relaxed_in": "r²SCAN", "starting_structure": "a measured one from the Crystallography Open Database"}, "notes_on_the_results": {"notes": ["The crystal was relaxed again in BEEF-vdW, without spin, as its ground state had no moments, and its volume grew by 3.2%.", "Formation energy: −3.110 eV per atom, with a spread of 0.322, from fcc Sr (space group Fm-3m), hcp Ti (space group P6_3/mmc) and O₂ molecules."], "on_the_method": {"uncertainty_of_the_calculation": {"formation energy": "0.32 eV per atom"}}}, "run_times": {"this_calculation": ["VASP, BEEF-vdW single point, 2 runs (7 atoms): 22 s (75 k-points, light settings) and 68 s (243 k-points) on 16 vCPUs (AMD EPYC).", "The learned potential PET-OMat, finite-difference Hessian to precondition DFT's relaxation (7 atoms): 11 s on 4 vCPUs (AMD EPYC).", "VASP, BEEF-vdW relaxation (7 atoms, 75 k-points, 3 steps): 58 s on 16 vCPUs (AMD EPYC).", "VASP, BEEF-vdW single point with its error ensemble, 4 runs: from 16 s (1 atom, 2,000 k-points) to 4.4 min (2 atoms, 1 k-point, spin-polarised) on 16 vCPUs (AMD EPYC), summing to 6.1 min.", "Together these used 2.3 vCPU-hours."]}}